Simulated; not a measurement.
{"material": "amorphous B₅₃Ca₂₀Si₁₈Al₉ oxide", "family": "silicate glasses and oxynitrides", "design": {"base": "B", "second": "Al", "second_percent": 9, "third": "Si", "third_percent": 18, "fourth": "Ca", "fourth_percent": 20, "nitrogen": 0}, "nominal_atomic_percent": {"Al": 3.61, "B": 21.29, "Ca": 8.03, "O": 59.84, "Si": 7.23}, "method": "One cell of this glass, which learned potentials quenched from the melt and DFT then relaxed. One cell's values scatter about the glass's. Springs kept the hot anions from pairing. So fast a quench leaves more disorder than a real glass has, and the composition may really crystallise or unmix. VASP then calculated the cells in r²SCAN+rVV10 at one k-point, without spin. A cell counts as relaxed if no force is over 0.15 eV/Å. A learned potential proposes how the ions follow a strain or a field, and directions in which it slides are pinned. That can leave one cell's modulus a fifth too high. The moduli are Voigt's averages, an upper bound. Neighbours are counted within 1.32 times the cation's usual distance to its three nearest anions, and their means are over the cations. The mean bond length averages each kind of bond's median. The formation energy is from the elements' crystals and molecules, whose runs had their own cutoff and k-meshes, with no correction. The electrons' responses are plain r²SCAN's. The spectrum is of independent electrons on a finer mesh, with the empty bands raised by HSE06's shift. Tauc's line is fitted where α is 30,000 to 200,000 per cm, and no gap is given where it ends well below the cells' lowest transitions. The index is at 633 nm, from ε∞ in a finite field, with that spectrum's dispersion.", "check_against_measurements": {"summary": "Against measurements on dense films and bulk glasses of oxides and oxynitrides, this method's mean error, and its root-mean-square error in a change, were: density 1% low and 5% (45 cases); Young's modulus 18% low and 21% (29 cases); index 1% high and 3% (34 cases); dielectric constant κ 3% low and 37% (76 cases); Tauc gap 13% low and 23% (31 cases, and 1 with no value). Over amorphous materials of all sorts, they were 1% high and 2% for 50 bond lengths, and 1% high and 13% for 53 coordination numbers. No formation energy or thermal conductivity was compared.", "properties": {"density": {"bar": "met", "least_change_taken_as_resolved": "12%"}, "Young's modulus": {"bar": "missed, with an error in a change of 21% (23% among films), against a bar of 11% and 64% for predicting no change", "least_change_taken_as_resolved": "26%"}, "refractive index": {"bar": "missed, with an error in a change of 4.1% among films, against a bar of 3.5% and 19% for predicting no change", "least_change_taken_as_resolved": "7%"}, "dielectric constant κ": {"bar": "missed, with an error in a change of 37% (45% among films), against a bar of 15% and 90% for predicting no change", "least_change_taken_as_resolved": "57%"}, "Tauc gap": {"bar": "missed, with an error in a change of 23%, against a bar of 9% and 39% for predicting no change", "least_change_taken_as_resolved": "26%"}, "mean bond length": {"bar": "missed, with an error in a change of 2.7% among films, against a bar of 2% and 22% for predicting no change", "least_change_taken_as_resolved": "4%"}, "mean coordination number": {"bar": "missed, with an error in a change of 13% (15% among films), against a bar of 10% and 69% for predicting no change", "least_change_taken_as_resolved": "17%"}}}, "atoms_in_the_cell": {"Al": 3, "B": 21, "Ca": 8, "O": 60, "Si": 8}, "density_g_per_cm3": 2.417, "youngs_modulus_gpa": 59.336, "mean_coordination": 4.1, "mean_bond_length_angstrom": 1.801, "formation_energy_ev_per_atom": -2.853, "static_dielectric_constant": 6.093, "refractive_index": 1.566, "tauc_gap_ev": 7.017, "bulk_modulus_gpa": 48.489, "shear_modulus_gpa": 22.891, "electronic_dielectric_constant": 2.422, "hse06_gap_between_levels_at_gamma_ev": 6.302, "failures": [], "structure_from_the_learned_potential": {"cubic_cell_side_angstrom": 10.915, "positions_angstrom": {"Al": [[4.04, 8.246, 6.867], [4.087, 6.674, 3.758], [6.614, 6.269, 1.349]], "B": [[0.437, 7.201, 4.629], [6.748, 5.984, 4.814], [0.86, 10.609, 7.384], [4.718, 4.272, 0.586], [7.058, 3.63, 4.064], [0.747, 1.918, 6.782], [1.744, 5.025, 3.982], [0.26, 7.351, 7.1], [1.131, 1.029, 0.934], [0.537, 2.953, 4.504], [2.397, 9.04, 8.956], [7.558, 8.356, 10.731], [10.338, 2.908, 8.796], [2.505, 6.055, 7.388], [3.433, 9.265, 4.802], [5.718, 8.267, 2.682], [4.605, 10.482, 3.114], [9.358, 3.163, 3.496], [8.099, 10.705, 0.54], [10.654, 5.016, 10.166], [5.197, 2.097, 4.968]], "Ca": [[2.506, 3.977, 9.636], [7.15, 0.475, 3.632], [4.037, 0.834, 6.983], [10.671, 9.757, 10.091], [4.246, 4.416, 6.169], [5.383, 6.306, 9.052], [10.405, 10.735, 3.076], [3.37, 2.563, 2.795]], "O": [[3.395, 6.225, 10.224], [3.805, 6.513, 7.221], [10.839, 9.234, 1.381], [3.439, 7.885, 4.911], [10.778, 7.576, 5.811], [0.805, 0.838, 10.656], [5.398, 6.012, 4.728], [5.261, 5.157, 1.464], [8.775, 8.225, 10.025], [3.869, 2.33, 5.213], [7.452, 4.875, 4.386], [0.845, 2.851, 5.811], [3.604, 3.537, 0.8], [5.82, 4.272, 7.757], [0.509, 8.127, 3.623], [4.045, 2.483, 8.553], [5.382, 4.146, 10.235], [9.737, 4.331, 3.005], [2.297, 4.755, 7.455], [6.845, 7.54, 2.564], [5.898, 1.093, 5.484], [3.528, 9.788, 6.055], [1.68, 7.164, 1.353], [10.334, 2.307, 4.004], [8.302, 0.663, 7.552], [8.528, 0.248, 1.717], [4.512, 7.677, 2.433], [0.868, 5.94, 10.084], [1.352, 3.715, 3.717], [10.038, 6.734, 1.939], [10.47, 4.511, 0.574], [0.182, 3.875, 9.311], [1.393, 1.173, 2.164], [10.313, 7.595, 8.124], [10.486, 10.25, 7.215], [9.43, 5.598, 9.622], [8.219, 9.109, 6.755], [1.547, 10.024, 8.397], [4.831, 0.807, 2.721], [1.567, 7.092, 7.357], [3.411, 10.021, 3.668], [0.82, 5.897, 4.468], [6.558, 1.945, 9.107], [3.625, 8.85, 8.516], [7.321, 9.548, 0.429], [6.69, 7.303, 10.765], [7.728, 6.872, 8.036], [1.442, 0.721, 6.641], [8.473, 0.353, 10.199], [5.779, 3.175, 4.207], [5.73, 9.598, 3.131], [8.042, 2.738, 3.639], [9.048, 2.681, 9.125], [7.973, 5.226, 1.31], [0.033, 2.034, 7.905], [5.769, 8.221, 7.045], [9.049, 10.851, 4.969], [7.494, 6.949, 5.423], [3.044, 5.274, 3.8], [1.796, 8.427, 10.034]], "Si": [[0.322, 7.809, 1.988], [5.472, 3.177, 8.883], [9.511, 5.222, 1.645], [7.275, 7.825, 6.758], [8.985, 10.505, 6.524], [8.067, 1.398, 8.982], [2.03, 6.887, 10.681], [9.063, 6.976, 8.961]]}}, "structure_relaxed_by_dft": {"cubic_cell_side_angstrom": 10.759, "positions_angstrom": {"Al": [[3.789, 7.941, 6.398], [4.217, 6.374, 3.234], [6.394, 6.415, 1.388]], "B": [[0.749, 7.263, 4.587], [6.822, 5.9, 4.721], [0.829, 10.505, 7.229], [4.53, 4.267, 0.71], [6.992, 3.504, 4.185], [0.68, 2.006, 6.738], [1.799, 4.95, 3.937], [0.206, 7.01, 6.99], [1.244, 0.965, 0.944], [0.389, 2.94, 4.479], [2.426, 8.912, 8.675], [7.381, 8.328, 10.531], [10.433, 3.019, 8.807], [2.238, 5.473, 7.166], [3.309, 9.024, 4.382], [5.934, 8.306, 2.641], [4.599, 10.403, 3.011], [9.186, 3.077, 3.387], [8.043, 10.599, 0.605], [10.324, 5.122, 10.073], [5.087, 1.919, 5.047]], "Ca": [[2.521, 3.539, 9.529], [7.146, 0.435, 3.72], [3.816, 0.623, 6.945], [10.526, 9.674, 9.904], [4.33, 4.369, 5.926], [5.091, 6.291, 8.864], [10.362, 10.537, 3.133], [3.259, 2.467, 2.88]], "O": [[3.023, 5.953, 9.915], [3.27, 6.299, 6.734], [10.724, 9.154, 1.306], [3.471, 7.655, 4.384], [0.456, 7.737, 5.832], [1.021, 0.845, 10.475], [5.516, 5.953, 4.378], [5.002, 5.224, 1.609], [8.594, 8.154, 9.829], [3.755, 2.174, 5.227], [7.474, 4.684, 4.628], [0.384, 2.956, 5.833], [3.461, 3.481, 0.928], [5.631, 4.245, 7.743], [0.683, 8.177, 3.561], [4.149, 2.176, 8.627], [5.203, 4.168, 10.217], [9.549, 4.301, 3.038], [2.518, 4.182, 7.32], [7.107, 7.682, 2.519], [5.757, 0.885, 5.544], [3.217, 9.495, 5.673], [1.771, 7.129, 1.337], [10.174, 2.2, 3.821], [8.24, 0.821, 7.514], [8.458, 0.228, 1.806], [4.865, 7.588, 2.109], [0.34, 6.364, 10.107], [1.314, 3.649, 3.788], [9.936, 6.701, 2.077], [10.153, 4.538, 0.606], [0.304, 4.102, 9.278], [1.42, 1.092, 2.191], [9.914, 7.427, 7.748], [10.3, 10.093, 7.364], [9.051, 5.453, 9.424], [7.86, 9.123, 6.784], [1.791, 10.04, 8.083], [4.88, 0.895, 2.704], [0.975, 5.994, 7.388], [3.35, 9.876, 3.306], [0.964, 5.925, 4.373], [6.666, 2.118, 9.238], [3.561, 8.481, 8.15], [7.169, 9.525, 0.391], [6.477, 7.297, 10.563], [7.389, 6.822, 7.926], [1.198, 0.767, 6.348], [8.538, 0.409, 10.143], [5.726, 3.068, 4.422], [5.717, 9.533, 3.229], [7.874, 2.651, 3.536], [9.157, 2.722, 9.078], [7.715, 5.291, 1.448], [0.449, 2.125, 8.06], [5.5, 7.886, 6.619], [9.022, 10.682, 5.02], [7.553, 6.913, 5.291], [3.111, 5.055, 3.662], [1.791, 8.396, 9.772]], "Si": [[0.384, 7.759, 1.965], [5.426, 3.133, 8.895], [9.27, 5.258, 1.733], [7.073, 7.738, 6.595], [8.833, 10.392, 6.571], [8.113, 1.503, 8.983], [1.831, 6.843, 10.463], [8.783, 6.867, 8.778]]}}, "run_times": ["melt and quench on the learned potential PET-MAD-S 1.6 (with VASP's single points, to correct its pressure), 6 runs (97 to 102 atoms): 7,643 to 9,325 s each on 4 vCPUs (AMD EPYC).", "r²SCAN+rVV10 relaxation in VASP, 6 runs (97 to 102 atoms): 297 to 2,097 s each on 16 vCPUs (AMD EPYC, Intel Xeon).", "r²SCAN response to a field in VASP, 4 runs (97 to 102 atoms): 864 to 1,399 s each on 16 vCPUs (AMD EPYC, Intel Xeon).", "r²SCAN+rVV10 force constants in VASP, 4 runs (97 to 102 atoms): 444 to 633 s each on 16 vCPUs (AMD EPYC, Intel Xeon).", "r²SCAN+rVV10 elastic constants in VASP, 6 runs (97 to 102 atoms): 593 to 1,195 s each on 16 vCPUs (AMD EPYC, Intel Xeon).", "HSE06 levels in VASP, 4 runs (97 to 102 atoms): 89 to 189 s each on 16 vCPUs (AMD EPYC, Intel Xeon).", "r²SCAN optical spectrum in VASP, 4 runs (97 to 102 atoms): 472 to 707 s each on 16 vCPUs (AMD EPYC)."]}